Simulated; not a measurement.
{"what": "The least recoil energy that knocks MoF₂ off a surface, as in sputtering and in the ion step of plasma atomic layer etching", "surface": "bare Mo(100), then modified (added F: 6 in the cell, or 7.6 per nm²)", "kick": "It's given to the group MoF₂, led by its Mo, with ligands that it shared with its neighbours, along the outward normal. All its atoms get the same velocity, whereas a real collision usually hits one. Of a recoil of the Mo alone, only 72% would be the motion of the group as a whole, so its threshold could be quite different.", "series": "Other records change the material, its ending, the modifier, its coverage, the kicked atoms or the angle.", "method": "Born–Oppenheimer molecular dynamics in plane-wave PAW DFT, with r²SCAN in VASP, a cutoff of 400 eV and no dipole correction. It has a shifted 2×2 mesh, Gaussian smearing of 0.2 eV, whose free energy it follows, and the PAW files F and Mo.", "search": "The kicked atoms are given one common velocity, and the rest start still, at 0 K. Velocity Verlet moves them on VASP's forces, with no thermostat and a time step that keeps each move under about 0.1 Å. As bonds stretch, the electrons are solved again from spin-polarised starts, and a lower state is taken. A trial near the threshold then goes back to about where that state became the lower. The energy that it still gains is added to the outward motion of the kicked atoms and their ligands. A trial ends once the leading atom has turned back, or has come clear, with whatever it carries, by 2.5 Å more than the covalent radii's sum and at least 4 Å, or by 0.8 Å less once it's over the whole slab and pulled by under 0.2 eV/Å. One that does neither in 1.6 ps or 700 steps, or that nears the slab's next image, counts as not leaving. One that is clear counts as leaving if it has energy to spare. That is its kinetic energy along the normal, less the binding that remains and the numerical drift of the total energy, of which a hot molecule, or one with atoms that weren't kicked, is charged only its rise's share. The binding comes from the slab and the fragment calculated apart, each neutral and as it stands. Kicks are tried until one that takes it off and one that doesn't lie within 6%. That assumes that a stronger kick never does less, which can fail where the atom runs into others or can take them with it. Where that seemed likely, a weaker kick was tried too.", "limits": "This is one site and one direction, and counts only the first flight. What leaves is taken to be neutral, and the electrons stay in their lowest state that was found. Their total spin is free to change, which a real flight may be too quick for, and would then cost more. There are no vibrations, which would spread the threshold, and no spin–orbit coupling, which would lower it for a heavy open-shell atom. It isn't the ion energy at which sputtering begins, since an ion passes on only part of its energy, and that has to be turned outwards.", "check_against_measurements": "Three thresholds in r²SCAN were checked against electron-beam damage. A threshold's largest part is the energy to free an atom, which was checked by 24 elements' cohesive energies, without zero-point or spin–orbit terms. In r²SCAN those are a mean of 0.36 eV (6%) off, and the differences between elements 0.51 eV (25%), of which 94% have the right sign. The three thresholds meet the marks that were set beforehand, but those differences miss theirs, of 20%, so a comparison between elemental solids is rough. Mo's own cohesive energy is 5.70 eV, 16.5% under the measured one (Kittel, 2005). Its bonds to other elements weren't checked.", "slab": "Mo₅₆F₆, over 79 Å². The slab was cut from the bulk crystal, with 7 atomic layers. The lowest 2 are held at the bulk's places. The modified layer is the lowest, in r²SCAN+rVV10 in our DFT code, of those that learned potentials proposed after 7,139 trial structures. A plasma leaves a layer that is less ordered, and often thicker. Its lattice is r²SCAN+rVV10's, from our DFT code. Its free atoms were relaxed in r²SCAN in VASP, to a largest force of 0.02 eV/Å.", "threshold_in_r²SCAN": {"eV": 8.64, "between_eV": [8.411, 8.874], "found": "as the middle of those two kicks, to within 2.7%", "the_Mo_leaves_just_above_it_as": "MoF"}, "the_kicked_atoms": {"about": "In r²SCAN, before the kick. Bonds are judged by distance, up to 1.25 times the covalent radii's sum, but none is counted between a compound's cations, and only one for an H on a non-metal. Bader's charges scatter by about 0.1 e between like atoms.", "kicked_mass_Da": 133.9, "depth_of_the_Mo_under_the_highest_atom_Å": 1.52, "bonds_to_the_rest_Å": {"Mo–Mo": [2.6, 2.71, 2.73, 2.82, 2.9, 2.91, 3.0, 3.15, 3.38], "F–Mo": [2.07, 2.1]}, "bonds_within_the_group_Å": {"Mo–F": [2.1, 2.18]}, "Bader_charges_e": {"the_kicked_Mo": 0.56, "the_whole_group": -0.75, "mean_of_the_atoms_that_hold_it": {"Mo": 0.21}}}, "frozen_removal_energy": {"about": "The energy to take the kicked atoms far away with every atom frozen, theirs and the slab's, as single points on the r²SCAN structure. The slab and the free atoms are each neutral, and each the lowest that a few starting spins led to. The other methods start from r²SCAN's electronic states, and only rVV10 has long-range dispersion. Nothing relaxes, so it's more than a desorption energy.", "eV": {"r²SCAN": 8.78, "r²SCAN+rVV10": 9.3, "PBEsol": 9.91, "RPBE": 7.58}, "the_methods": "agree that it costs energy", "spread_eV": 2.33, "spread_%_of_r²SCAN's": 26.6, "moments_in_r²SCAN_μB": {"free MoF₂": 4, "the slab that is left": 0.21}}, "trials_in_r²SCAN": [{"kick_eV": 7.149, "outcome": "the Mo turned back", "after_fs": 307, "steps_calculated": 102, "highest_rise_of_the_group's_centre_Å": 2.58, "gained_by_changes_of_spin_state_eV": 0.02, "drift_of_the_total_energy_%_of_the_kick": -0.7}, {"kick_eV": 8.411, "outcome": "the Mo turned back", "kicked_atoms_that_the_Mo_left_behind": ["F"], "after_fs": 369, "steps_calculated": 118, "highest_rise_of_the_group's_centre_Å": 3.26, "gained_by_changes_of_spin_state_eV": 0.02, "drift_of_the_total_energy_%_of_the_kick": 0.0}, {"kick_eV": 8.874, "outcome": "MoF leaves", "kicked_atoms_that_the_Mo_left_behind": ["F"], "after_fs": 322, "steps_calculated": 103, "highest_rise_of_the_group's_centre_Å": 4.94, "kinetic_energy_along_the_normal_eV": 0.43, "binding_that_remains_eV": 0.03, "spare_eV": 0.49, "gained_by_changes_of_spin_state_eV": 0.02, "drift_of_the_total_energy_%_of_the_kick": -1.0}, {"kick_eV": 10.29, "outcome": "MoF₂ leaves", "after_fs": 165, "steps_calculated": 58, "highest_rise_of_the_group's_centre_Å": 3.83, "kinetic_energy_along_the_normal_eV": 2.02, "binding_that_remains_eV": 0.13, "spare_eV": 1.94, "gained_by_changes_of_spin_state_eV": 0.13, "drift_of_the_total_energy_%_of_the_kick": -0.7}, {"kick_eV": 12.59, "outcome": "MoF₂ leaves", "after_fs": 128, "steps_calculated": 49, "highest_rise_of_the_group's_centre_Å": 3.89, "kinetic_energy_along_the_normal_eV": 4.56, "binding_that_remains_eV": 0.2, "spare_eV": 4.38, "gained_by_changes_of_spin_state_eV": 0.04, "drift_of_the_total_energy_%_of_the_kick": -0.2}], "the_slowest_flight_that_left": {"about": "In r²SCAN, after the kick of 8.874 eV. The rise, the kinetic energy and the pull are along the normal, for the centre of mass of the kicked atoms with any ligands that hung on them, less any that have broken away. Their moment is that within the PAW spheres, which hold only part of it.", "columns": ["fs", "rise_Å", "kinetic_energy_eV", "the_cell's_potential_energy_eV", "pull_back_eV_per_Å", "moment_μB"], "rows": [[15.46, 0.53, 7.05, 1.7, 5.29, 0.0], [31.96, 1.01, 4.83, 3.57, 4.05, 2.68], [54.2, 1.53, 3.1, 5.1, 2.68, 2.98], [80.35, 2.02, 1.89, 6.01, 2.23, 3.38], [116.31, 2.52, 0.94, 6.2, 1.71, 3.64], [171.88, 3.01, 0.52, 7.09, -2.11, 4.02], [230.72, 3.51, 0.43, 7.34, -2.3, 4.0], [286.3, 4.63, 0.47, 7.21, 0.11, 3.98], [289.57, 4.66, 0.46, 7.29, 0.12, 3.99]], "hardest_pull_eV_per_Å": 5.29, "at_a_rise_of_Å": 0.53, "as_MoF_comes_clear": {"angle_from_the_normal_deg": 20, "kinetic_energy_of_its_sideways_motion_eV": 0.06, "kinetic_energy_of_its_rotation_and_vibration_eV": 0.04, "kinetic_energy_of_the_slab_eV": 0.9, "largest_move_of_an_atom_of_the_slab_Å": 1.63}}, "tests_of_the_method": {"The frozen removal energy in r²SCAN on a shifted 4×4 mesh": {"eV": 8.8, "difference_eV": 0.03, "difference_%": 0.3}}, "structure": {"about": "In Å, with atoms counted from 0.", "cell": [[8.893, 0.0, 0.0], [0.0, 8.893, 0.0], [0.0, 0.0, 24.9]], "symbols": ["Mo", "Mo", "Mo", "Mo", "Mo", "Mo", "Mo", "Mo", "Mo", "Mo", "Mo", "Mo", "Mo", "Mo", "Mo", "Mo", "Mo", "Mo", "Mo", "Mo", "Mo", "Mo", "Mo", "Mo", "Mo", "Mo", "Mo", "Mo", "Mo", "Mo", "Mo", "Mo", "Mo", "Mo", "Mo", "Mo", "F", "Mo", "Mo", "Mo", "Mo", "Mo", "Mo", "Mo", "Mo", "Mo", "Mo", "Mo", "Mo", "Mo", "Mo", "Mo", "Mo", "Mo", "Mo", "Mo", "Mo", "F", "F", "F", "F", "F"], "positions": [[0.0, 2.223, 2.0], [2.223, 4.446, 2.0], [0.0, 6.67, 2.0], [2.223, 0.0, 2.0], [4.446, 2.223, 2.0], [6.67, 4.446, 2.0], [4.446, 6.67, 2.0], [6.67, 0.0, 2.0], [0.0, 0.0, 3.572], [2.223, 2.223, 3.572], [0.0, 4.446, 3.572], [2.223, 6.67, 3.572], [4.446, 0.0, 3.572], [6.67, 2.223, 3.572], [4.446, 4.446, 3.572], [6.67, 6.67, 3.572], [-0.002, 6.666, 5.11], [2.223, -0.001, 5.12], [4.447, 6.671, 5.12], [6.671, 0.003, 5.11], [-0.004, 4.441, 6.721], [2.223, 6.666, 6.704], [4.447, 4.45, 6.704], [6.673, 6.674, 6.721], [0.001, 2.208, 8.232], [2.216, 4.429, 8.246], [4.453, 2.24, 8.246], [6.668, 4.461, 8.232], [-0.011, -0.048, 9.865], [2.218, 2.199, 9.83], [4.451, 0.025, 9.831], [6.68, 2.271, 9.865], [0.158, 6.302, 11.313], [2.364, -0.035, 11.389], [4.305, 6.705, 11.39], [6.511, 0.368, 11.314], [1.237, 5.513, 12.895], [-0.002, 11.113, 5.11], [2.223, 4.445, 5.12], [4.447, 11.117, 5.12], [6.671, 4.449, 5.11], [-0.004, 8.888, 6.721], [2.223, 11.113, 6.705], [4.447, 8.896, 6.704], [6.673, 11.12, 6.721], [0.001, 6.654, 8.232], [2.216, 8.876, 8.246], [4.453, 6.686, 8.246], [6.668, 8.908, 8.233], [-0.011, 4.399, 9.865], [2.218, 6.645, 9.83], [4.451, 4.471, 9.831], [6.68, 6.717, 9.865], [0.158, 10.748, 11.313], [2.364, 4.411, 11.389], [4.305, 11.151, 11.39], [6.51, 4.814, 11.314], [-3.457, 10.051, 12.897], [3.334, 3.335, 12.909], [5.435, 5.605, 12.897], [3.335, 7.782, 12.909], [1.236, 9.959, 12.895]], "held_atoms": [0, 1, 2, 3, 4, 5, 6, 7, 8, 9, 10, 11, 12, 13, 14, 15], "kicked_atoms": [33, 60, 61], "direction_of_the_kick": [0, 0, 1], "moves_of_over_0.2_Å_by_the_end_of_the_trial_at_8.874_eV": {"Mo 33": [-0.31, 0.49, 5.5], "Mo 34": [0.52, -0.07, -0.04], "Mo 35": [-0.27, -0.18, 0.03], "Mo 56": [0.05, -0.52, -0.07], "F 58": [0.17, 0.16, 0.02], "F 59": [0.31, -0.28, -0.01], "F 60": [-1.0, 1.58, 2.12], "F 61": [-1.07, 1.13, 0.47]}}, "run_times": ["r²SCAN relaxation in VASP (62 atoms): 1,367 s on 32 vCPUs (AMD EPYC).", "single point in VASP (r²SCAN), 7 runs (59 to 62 atoms): 173 to 1,646 s each on 32 vCPUs (AMD EPYC).", "single points of a free atom or molecule in VASP, in several spin states (r²SCAN), 4 runs (2 to 3 atoms): 355 to 477 s each on 16 vCPUs (AMD EPYC, Intel Xeon).", "a leg of a r²SCAN trajectory in VASP, 18 runs (62 atoms): 1,488 to 9,610 s each on 32 vCPUs (AMD EPYC, Intel Xeon).", "single points in VASP (r²SCAN, r²SCAN+rVV10, PBEsol, RPBE), 2 runs (59 to 62 atoms): 341 to 424 s each on 32 vCPUs (AMD EPYC, Intel Xeon).", "single points of a free atom or molecule in VASP, in several spin states (r²SCAN, r²SCAN+rVV10, PBEsol, RPBE) (3 atoms): 605 s on 16 vCPUs (AMD EPYC).", "r²SCAN single point in VASP, with Bader's charges by critic2 (62 atoms): 322 s on 32 vCPUs (AMD EPYC)."]}